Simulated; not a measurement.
{"formula": "IrBiP", "space_group": "P2_1/c", "property": "spin–orbit splittings at the band edges", "method": {"name": "r²SCAN with spin–orbit coupling", "program": "dft", "known_error": "In our tests on 11 semiconductors with no atom heavier than tellurium, r²SCAN's split-off energies were typically 5% under the measured ones (in Carrier and Wei, arXiv:cond-mat/0403409), while its gaps are usually too narrow, and its spin splittings have had only one test against measurement (Sakano et al., arXiv:1205.3005)."}, "notes": ["The bands, and so the gap, were made self-consistent with spin–orbit coupling, with no atom moved.", "The crystal has an inversion, which with time reversal keeps every level twofold, so no band's spins are split.", "Coordinates of k are in the reciprocal axes of the conventional cell.", "The remaining notes are on the crystal's structure and ground state.", "Without spin–orbit coupling, the gap in r²SCAN of a compound of Pb, Bi or Po can be far wider than the real one, as it is in PbTe and Bi₂Te₃."], "values": {"r²SCAN_gap_without_the_coupling_eV": 0.22, "r²SCAN_gap_with_the_coupling_eV": 0.24, "valence_top_at": "near k = (0.47, 0, −0.31)", "conduction_bottom_at": "near k = (0.58, 0.45, −0.41)", "valence_spin_splitting_meV": 0, "valence_spin_splitting_coefficient_α_eV_Å": 0, "conduction_spin_splitting_meV": 0, "conduction_spin_splitting_coefficient_α_eV_Å": 0}, "structure": {"cell": {"a": 6.415, "b": 6.31, "c": 6.387, "beta": 112.63}, "sites": [["Ir", "4e", 0.1953, 0.0253, 0.2001], ["Bi", "4e", 0.3444, 0.6243, 0.1426], ["P", "4e", 0.1435, 0.14, 0.8321]], "relaxed_in": "r²SCAN", "starting_structure": "a calculated one from the Open Quantum Materials Database"}, "ground_state": {"method": "r²SCAN", "program": "dft", "energy_above_hull_meV_per_atom": 9, "magnetic_order": "none"}, "notes_on_the_results": {"notes": ["Without the coupling, neither edge is a threefold level that lies clear of the other bands, so no split-off energy is given."]}, "run_times": {"this_property": ["r²SCAN+SOC single point with band energies (12 atoms, 72 k-points, with a search for the band edges over many further k-points): 21 s on 16 vCPUs (AMD EPYC)."]}}